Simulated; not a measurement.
{"formula": "SrGe2O5", "space_group": "P-1", "property": "band gap under pressure", "method": {"name": "r²SCAN, from cells of slightly less and more volume with the shape and atoms relaxed, at 0 K", "program": "dft", "known_error": "In our tests of r²SCAN on nine mostly stiff crystals without moments, the gap's dE/d ln V was on average 1.0 eV from the measured one and its dE/dP 7 meV per GPa, though a soft crystal's error per GPa can be many times that."}, "notes": ["The remaining notes are on the crystal's structure and ground state.", "The gap in r²SCAN is typically 20 to 30% too narrow, by our tests."], "values": {"gap_slope_with_pressure_meV_per_GPa": 68.7, "gap_slope_with_log_volume_eV": -7.42, "least_direct_gap_slope_with_log_volume_eV": -6.96, "hydrostatic_bulk_modulus_GPa": 108}, "structure": {"cell": {"a": 5.565, "b": 5.632, "c": 6.936, "alpha": 105.64, "beta": 101.31, "gamma": 106.67}, "sites": [["Sr", "2i", 0.3459, 0.6777, 0.2216], ["Ge", "1a", 0, 0, 0], ["Ge", "1b", 0, 0, 0.5], ["Ge", "2i", 0.3018, 0.6818, 0.7314], ["O", "2i", 0.0385, 0.9141, 0.2362], ["O", "2i", 0.0797, 0.695, 0.8798], ["O", "2i", 0.2444, 0.3592, 0.5698], ["O", "2i", 0.2899, 0.8852, 0.5803], ["O", "2i", 0.3885, 0.2244, 0.0834]], "relaxed_in": "r²SCAN", "starting_structure": "a guess, made by putting other elements into another crystal's structure, and relaxing or resizing it with learned potentials"}, "ground_state": {"method": "r²SCAN", "program": "dft", "energy_above_hull_meV_per_atom": 10, "band_gap_eV": 3.21, "magnetic_order": "none"}, "notes_on_the_results": {"notes": ["With 2% less and more volume (steps of 0.02 in ln V), and the shape and atoms relaxed, the pressure changes by +2.10 and −2.22 GPa, which is a bulk modulus of 108 GPa. Each 1% of volume changes a by 0.51%, b by 0.18% and c by 0.22%, and the angles too.", "The r²SCAN gap changes by +144 meV when squeezed and by −153 meV when stretched, so dE/d ln V is −7.42 eV and dE/dP is 68.7 meV per GPa.", "The least direct gap changes by +134 meV when squeezed and by −144 meV when stretched, so its dE/d ln V is −6.96 eV and its dE/dP is 64.4 meV per GPa."]}, "run_times": {"this_property": ["r²SCAN relaxation in a fixed cell, 11 runs (16 atoms, 245 k-points): from 16 s (2 steps) to 35 s (5 steps) on 16 vCPUs (AMD EPYC), summing to 5.3 min.", "r²SCAN single point with band energies, 3 runs (16 atoms, 48 k-points): from 8 s to 11 s (both of those: bands at 108 k-points) on 16 vCPUs (AMD EPYC), summing to 29 s.", "Together these used 93 vCPU-minutes."]}}